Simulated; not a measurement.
{"formula": "Tl2CdSnTe4", "space_group": "I-42m", "property": "large polarons", "method": {"name": "r²SCAN+rVV10, by Fröhlich's model and Feynman's solution of it, from the band masses, the Born charges and the vibrations at Γ, with the response to a field in r²SCAN", "program": "dft", "known_error": "In our tests on six simple semiconductors and halides, the electrons' coupling lay within 20% of the value that follows from measurements in five (listed by Devreese, arXiv:cond-mat/0004497) and was half of it in CuCl (whose measured phonon we took from memory), and holes, edges of d or f bands and compounds of Pb, Bi or Po weren't tested."}, "notes": ["Spin–orbit coupling is left out. Where an edge is made of the levels of Tl or Sn or Te, other than s levels, it can change that carrier's mass severalfold, and the other values change with the mass.", "Masses are in electron masses, at the polar phonons' energy from each band edge, and α is the Fröhlich coupling. The model leaves out short-range forces, which can trap a carrier whatever its α.", "Here k is in the reciprocal vectors of the cell that is given.", "The remaining notes are on the crystal's structure and ground state.", "Without spin–orbit coupling, a narrow gap in r²SCAN+rVV10 of a compound of Sb, Te, Hg or Tl can be too wide as well as too narrow."], "caution": "Some of these results are doubtful; see the notes after them.", "structure": {"cell": {"a": 8.507, "c": 7.221}, "sites": [["Tl", "4c", 0, 0.5, 0], ["Cd", "2a", 0, 0, 0], ["Sn", "2b", 0, 0, 0.5], ["Te", "8i", 0.1807, 0.1807, 0.2595]], "relaxed_in": "r²SCAN+rVV10", "starting_structure": "a measured one from the Crystallography Open Database"}, "values": {"electron_frohlich_coupling": null, "electron_polaron_binding_meV": null, "electron_polaron_mass_m_e": null, "hole_frohlich_coupling": null, "hole_polaron_binding_meV": null, "hole_polaron_mass_m_e": null, "mean_longitudinal_polar_phonon_meV": null}, "ground_state": {"method": "r²SCAN+rVV10", "program": "dft", "energy_above_hull_meV_per_atom": 0, "magnetic_order": "none"}, "notes_on_the_results": {"notes": ["A polar vibration is so soft that the coupling depends on small errors in the forces. The lowest polar one lies at 25 cm⁻¹, and its kinetic energy is 64% Tl and 24% Te. Adding (2.5 meV)² to the square of each vibration's energy changes the coupling by more than our limit of 8%.", "ε∞ is 11.68 and ε₀ is 28.3, and 1/ε∞ − 1/ε₀, as a mean over directions, is 0.0497. The longitudinal polar modes that screen most lie between 4 and 22 meV. One mean stands for them only roughly. Of all this, only ε∞ counts as a value.", "Electrons, at a point near k = (0.5, 0.5, 0.26): the conductivity mass is 0.19, and α uses ⟨√m⟩² = 0.19. Summed over the polar modes, α is 0.86, and with a mean phonon of 9 meV the length √(ħ/2mω) is 46.0 Å. The polaron is bound by 8.2 meV, and its mass is 0.22. Another valley at a point near k = (0, 0, 0.8), 0.12 eV further from the gap, is left out. None of these numbers for the electrons counts as a value, since they rest on that soft vibration.", "Holes, at the zone-boundary point k = (1, 0, 0): the conductivity mass is 0.38, and α uses ⟨√m⟩² = 0.42. Summed over the polar modes, α is 1.31, and with a mean phonon of 9 meV the length √(ħ/2mω) is 31.0 Å. The polaron is bound by 12.4 meV, and its mass is 0.50. With the band's anisotropy, the coupling is taken to add to the polaron's mass as α = 1.49 would in a round band. By direction and band, the masses run from about 0.27 to 1.4 or more, so one mass stands for them only roughly. None of these numbers for the holes counts as a value, since they rest on that soft vibration.", "With so narrow a calculated gap, ε∞ and a light band's mass can be far off, and the polarons' values with them."]}, "run_times": {"this_property": ["r²SCAN+rVV10 finite-difference Γ-point phonons with their ground state, 2 runs (8 atoms): 52 s (144 k-points) and 2.1 min (576 k-points) on 16 vCPUs (AMD EPYC).", "r²SCAN DFPT permittivity and Born charges with their ground state (8 atoms, 144 k-points, further k-points of its own for the field's response): 3.0 min on 4 vCPUs (Intel Xeon 6975P-C).", "r²SCAN+rVV10 single point with band energies (8 atoms, 5×5×5 k-mesh, bands at 99 k-points): 13 s on 16 vCPUs (AMD EPYC).", "r²SCAN+rVV10 single point with band energies, 4 runs (8 atoms, 5×5×5 k-mesh): from 11 s (bands at 1 k-point) to 26 s (bands at 49 k-points) on 4 vCPUs (AMD EPYC), summing to 67 s.", "Together these used 68 vCPU-minutes."]}}